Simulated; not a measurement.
{"property": "capture of carriers at a defect's level", "host": "β-Ga₂O₃", "formula": "Ga2O3", "space_group": "C2/m", "defect": "Al on a site of Ga next to C on a site of O", "symbol": "Al_Ga–C_O", "level": "(+3/+2)", "lies_on": "site 1 of O's 3 kinds (3 Ga at a mean 1.91 Å in the crystal) and site 2 of Ga's 2 kinds (6 O at a mean 2.00 Å in the crystal)", "method": "Every value is calculated by DFT, and not measured, in our plane-wave PAW DFT code. Each is under its method's name: the screened hybrid HSE06; DD-r²SCAN, which is r²SCAN with a share of 1/ε∞ = 0.265 of unscreened exact exchange; the middle-range hybrid HISS; or plain r²SCAN, whose gap is too narrow. The cell has 170 sites, on r²SCAN's lattice, with one mean-value k-point and smooth cutoffs centred on 510 eV (HSE06 and HISS) and 540 eV (DD-r²SCAN and r²SCAN). Each charge's start came from a search of many sites, shapes and spins in r²SCAN and HSE06, on an earlier build. HSE06 relaxed those starts. To find two states that a downhill path joins, one charge's structure is then given the other charge and relaxed. Each method relaxed both states at those spins, and followed each along the line through the minima, with closed shells kept unpolarised. Lower electronic states were searched for at both minima's structures, and not at the other points. The points take a looser SCF tolerance than the default, which moved a test's energy by under 0.2 meV. Where the carrier leaves its orbital on the defect, the difference of the two curves is extended as a straight line. Levels have Kumagai and Oba's correction (Phys. Rev. B 89, 195205), and count from that method's own band edges. The ions beyond the cell are added, as a second vibration that a point charge displaces, to the relaxation energies, Huang–Rhys factors, light, barriers and cross-sections. Cross-sections follow Alkauskas, Yan and Van de Walle (Phys. Rev. B 90, 075202), on each method's anharmonic curves. All take HSE06's electron–phonon coupling with the bands within 26 meV of the edge, uncorrected for the cell's charge, and a point charge's Sommerfeld factor at HSE06's harmonic mean mass. That analysis is by our own code. There is no spin–orbit coupling, dispersion term, vibrational entropy or narrowing of the gap by vibrations.", "lab_check": {"result": "This kind missed most of the marks that were set before it was compared with measurements. Only its levels passed. The figures are HSE06's, mostly for Si, Ge and GaN, and no gate oxide or silicon nitride was checked.", "levels": "Passed in HSE06 and DD-r²SCAN, and missed in the other two. 55 of 57 were found, and missed by 0.13 eV on average (10% of the gap), and by up to 0.67. DD-r²SCAN's missed by 0.13, HISS's by 0.18 and r²SCAN's by 0.28. Differences within a host missed by 0.14 eV, which is 90% of their mean size, though those over 0.2 eV had the right sign in 93% of pairs. The only three in oxides (Ga₂O₃ and ZnO) were all about 0.4 eV too shallow (34 to 71% of their depth). HSE06's gaps of GaN and AlN are 8% too narrow, and the other hybrids' 5 to 16% too wide. Oxides' gaps may be further off.", "relaxation_energies": "Missed. 20 were too large by 0.17 eV on average (53% of the measured mean), as an offset and not a factor, and the other hybrids' were larger still. In GaN about 0.07 eV of that comes from how the measured ones are defined. Changes within a host were good to 28%, and those over 0.1 eV had the right sign in 96% of pairs. Ten phonon energies were 37% too low, largely as they leave out the ions beyond the cell.", "light": "Missed. All 16 energies were too low, by 0.45 eV on average (17%; DD-r²SCAN's missed by 12% and HISS's by 11%) and by up to 1.3 in ZnO, though changes over 0.2 eV within a host all had the right sign. Ten widths in GaN were within 11% on average, but their order was unreliable.", "cross_sections": "Missed badly. 30 of 44 got a value. The 16 that release under three times their relaxation energy were off by a median factor of 10, and by up to 10⁵. The other 14 were off by a median factor of about 6,000, and by up to 10¹⁰ or more, nearly all too low, as were all 7 at attractive centres.", "barriers": "Missed. The cross-sections' own had a value for only 11, which missed by 0.02 eV on average, or as much as their size. Of the 16 classical barriers on the curves, 8 were under 0.1 eV, and the rest were 0.12 to 2.3 eV. So a high barrier or a small cross-section here doesn't show that the real capture is slow."}, "known_error": "A random sample, of 69 levels of 25 defects, was repeated in HSE06 in a cell about twice as large, at one k-point. In gaps over 2 eV the levels moved by 0.3% of the gap on average, the relaxation energies by 1.5% of their mean and the barriers by 5% of theirs. In narrower gaps those were 1.3%, 7% and 27%, the last mostly in a few cases. Cross-sections typically moved under twofold, but at worst by over 10⁵ (in Ge). By the later, fuller set of those repeats, about one in nine distances between the minima, and one in seven Huang–Rhys factors, moved by 10% or more. Searching 26 crossings in all coordinates changed their barriers by about 20% of their mean, and lowered 5 by over 0.1 eV. In a small cell, VASP's HSE06 repeated 172 sums of the two relaxation energies to 0.3% of their mean in the wider gaps, and to 0.5% in the narrower. In one more it ended in another electronic state, and was 55% higher. A barrier that rests on an extended curve is rough. Searching 61 defects again, with three times the random moves, found a lower state at 7 of their 183 stable charges (4%).", "definitions": "Q is the mass-weighted distance along the straight line from the higher charge's minimum (x = 0) to the lower's (x = 1). A charge's relaxation energy is its energy at the other's structure above its own minimum. Its phonon energy is from the cell's curvature along Q about that minimum, and its Huang–Rhys factor counts the phonons in its relaxation. A barrier on the curves is the least classical energy at which the two states meet, with the carrier at its band's edge. Tunnelling or a crossing off the line can make a real activation energy far lower, and a repulsive centre's field adds to it. Marcus's is (released − λ)²/4λ, for the mean relaxation energy λ, where the two are within twofold. A capture is inverted if it releases more than the final charge's relaxation energy. Light's energies are vertical ones, between the level and that band's edge. They're given where they lie in the gap and both charges keep the carrier on the defect, and don't show that it glows. A width is at half height, for a Gaussian. It takes one vibration along the line for all those in the cell, and so is narrower than they would give wherever soft and stiff ones both take part. A cross-section is for direct capture by many phonons alone, into one final structure, and is the coefficient over √(3kT/m), with the density-of-states mass. It leaves out capture through excited or hydrogen-like states, other vibrations, Auger capture and light, so a real one can be far larger. The carrier is taken to be in its band, though many oxides trap holes by themselves. A host's atom between the sites, with an empty site beside it, has sometimes just swung aside by about 1 Å, with its bonds whole. A small v is a vacancy.", "notes_with_values_in_HSE06_unless_they_name_another_method": ["In this host HSE06 traps a hole with no defect, about 0.24 eV from its band's edge. So a defect binds one only by as much as its level is deeper than that.", "Some of these results are doubtful; see the notes after them."], "band_gap_eV": {"HSE06": 4.21, "DD-r²SCAN": 5.54, "HISS": 5.39, "r²SCAN": 3.02}, "level_above_valence_band_eV": {"HSE06": 2.72, "DD-r²SCAN": 3.57, "HISS": 3.48, "r²SCAN": 1.85}, "distance_between_the_minima_u½Å": {"HSE06": 2.71, "DD-r²SCAN": 2.82, "HISS": 2.92, "r²SCAN": 2.69}, "longest_move_of_an_atom_Å": {"HSE06": 0.29, "DD-r²SCAN": 0.3, "HISS": 0.3, "r²SCAN": 0.29}, "part_of_each_relaxation_energy_from_ions_beyond_the_cell_eV": 0.3, "states": [{"charge": 3, "net_spin_μB": 1, "structure_in_HSE06": "One Al lies 0.31 Å from a 6-fold site of Ga, with 5 O at 1.82 to 1.95 Å. One C lies between the sites, with 2 O at 1.36 to 1.40 Å and 1 Ga at 2.01 Å. A 3-fold site of O is empty, 2.19 Å from the Al and 1.50 Å from the C. Those two atoms are 2.44 Å apart. Of the host's other atoms, these have drawn apart: O–Ga from 1.94 to 2.60 Å and Ga–O from 1.94 to 2.94 Å.", "relaxation_energy_eV": {"HSE06": 1.56, "DD-r²SCAN": 1.69, "HISS": 1.73, "r²SCAN": 1.5}, "phonon_energy_meV": {"HSE06": 36, "DD-r²SCAN": 36, "HISS": 35, "r²SCAN": 36}, "Huang_Rhys_factor": {"HSE06": 39.0, "DD-r²SCAN": 42.0, "HISS": 45.0, "r²SCAN": 37.0}}, {"charge": 2, "net_spin_μB": 0, "structure_in_HSE06": "One Al lies on a 6-fold site of Ga, with 5 O at 1.89 to 1.96 Å and 1 C at 2.05 Å. One C lies between the sites, with 2 O at 1.45 to 1.52 Å, 1 Ga at 1.97 Å and 1 Al at 2.05 Å. A 3-fold site of O is empty, 2.04 Å from the Al and 1.26 Å from the C. Those two atoms are 2.05 Å apart. Of the host's other atoms, these have drawn apart: O–Ga from 1.94 to 2.81 Å and Ga–O from 1.94 to 2.79 Å.", "relaxation_energy_eV": {"HSE06": 1.44, "DD-r²SCAN": 1.57, "HISS": 1.65, "r²SCAN": 1.28}, "phonon_energy_meV": {"HSE06": 44, "DD-r²SCAN": 44, "HISS": 44, "r²SCAN": 42}, "Huang_Rhys_factor": {"HSE06": 30.0, "DD-r²SCAN": 33.0, "HISS": 34.0, "r²SCAN": 27.0}}], "electron_capture": {"reaction": "Al_Ga–C_O(+3) + e⁻ → Al_Ga–C_O(+2)", "centre": "attractive", "energy_released_eV": {"HSE06": 1.49, "DD-r²SCAN": 1.97, "HISS": 1.91, "r²SCAN": 1.17}, "barrier_rests_on_an_extended_curve_in": "HSE06", "barrier_on_the_curves_eV": {"HSE06": 0.0, "DD-r²SCAN": 0.04, "HISS": 0.02, "r²SCAN": 0.0}, "Marcus's_barrier_eV": {"HSE06": 0.0, "DD-r²SCAN": 0.02, "HISS": 0.01, "r²SCAN": 0.01}, "emitted_light_eV": {"HSE06": 0.05, "DD-r²SCAN": 0.4, "HISS": 0.26}, "absorbed_light_that_frees_the_carrier_eV": {"HSE06": 3.06, "DD-r²SCAN": 3.66, "HISS": 3.64, "r²SCAN": 2.67}, "doubts_on_the_cross_section": "A value over 1.6e-13 cm² passes what s-wave scattering allows at 300 K, so it only shows that the capture is very fast.", "direct_multiphonon_cross_section_at_300_K_cm²": {"HSE06": 9.6e-13, "DD-r²SCAN": 4.1e-13, "HISS": 7.4e-13, "r²SCAN": 9.3e-13}, "its_range_among_the_hybrids_in_decades": 0.4, "in_HSE06": {"coupling_eV_per_u½Å": 0.069, "coupling_taken_at": "Al_Ga–C_O(+2)", "Sommerfeld_factor_at_300_K": 23.0, "coefficient_at_300_K_cm³_per_s": 2.2e-05, "cross_section_cm²": {"150 K": 2.1e-12, "450 K": 5.7e-13}, "its_activation_energy_near_300_K_eV": -0.03}}, "hole_capture": {"reaction": "Al_Ga–C_O(+2) + h⁺ → Al_Ga–C_O(+3)", "centre": "repulsive", "energy_released_eV": {"HSE06": 2.72, "DD-r²SCAN": 3.57, "HISS": 3.48, "r²SCAN": 1.85}, "barrier_on_the_curves_eV": {"r²SCAN": 0.03}, "Marcus's_barrier_eV": {"HSE06": 0.25, "DD-r²SCAN": 0.58, "HISS": 0.48, "r²SCAN": 0.04}, "emitted_light_eV": {"HSE06": 1.15, "DD-r²SCAN": 1.89, "HISS": 1.75, "r²SCAN": 0.36}, "its_width_at_0_K_eV": {"HSE06": 0.63, "DD-r²SCAN": 0.65, "HISS": 0.65}, "absorbed_light_that_frees_the_carrier_eV": {"HSE06": 4.16, "DD-r²SCAN": 5.14, "HISS": 5.13}, "doubts_on_the_cross_section": "A point charge overstates the repulsion of so heavy or weakly screened a carrier.", "direct_multiphonon_cross_section_at_300_K_cm²": {"HSE06": "under 1e-24", "DD-r²SCAN": "under 1e-24", "HISS": "under 1e-24", "r²SCAN": 7e-23}, "in_HSE06": {"coupling_eV_per_u½Å": 0.041, "coupling_taken_at": "Al_Ga–C_O(+3)", "Sommerfeld_factor_at_300_K": 2.8e-09}}, "agreement_between_methods": {"the_level_lies": {"in the gap's upper half": "HSE06, DD-r²SCAN, HISS and r²SCAN"}, "the_lower_barrier_on_the_curves_is": {"the electron's": "HSE06, DD-r²SCAN and HISS", "neither, within 0.05 eV or both too high": "r²SCAN"}, "the_electron's_capture_is": {"inverted": "HSE06, DD-r²SCAN and HISS", "not inverted": "r²SCAN"}, "the_hole's_capture_is": {"inverted": "HSE06, DD-r²SCAN, HISS and r²SCAN"}, "range_of_λ_among_the_hybrids_as_percent_of_its_mean": 12}, "atoms_in_HSE06": {"orbital_that_takes_the_carrier": "By Löwdin's projections at x = 0.5 and one k-point, which can make like atoms differ, it has 53% on C1 (mostly p), 7% on Al1 (mostly p), 7% on O2 (mostly p) and 7% on O1 (mostly p), and 1% on the half of the atoms that is furthest from the defect.", "bonds_and_near_distances_that_change_most_Å_from_+3_to_+2": ["Al1–C1 2.442 → 2.045", "O2–C1 1.400 → 1.519", "Ga3–O2 1.968 → 1.863", "O6–Ga4 2.074 → 1.984", "O1–C1 1.364 → 1.453", "O3–Al1 1.823 → 1.909"], "columns": "atom | place at x = 0, in Å from the defect's middle | move to x = 1, in Å | moments at x = 0 and 1, in μB | Bader charges likewise", "nearest_atoms": ["Al1 | -0.52 0.68 1.19 | 0.10 -0.09 -0.11 | 0.05 0.00 | 2.58 2.56", "C1 | 0.62 0.23 -0.93 | -0.17 -0.10 0.21 | 0.52 0.00 | 0.58 -0.11", "O1 | 1.95 0.35 -1.19 | -0.10 -0.13 0.10 | 0.11 0.00 | -1.28 -1.24", "O2 | 0.08 1.45 -0.50 | -0.06 0.12 -0.04 | 0.11 0.00 | -1.34 -1.27", "O3 | -0.66 2.15 2.26 | 0.03 -0.04 -0.04 | 0.00 0.00 | -1.46 -1.44", "O4 | -2.23 0.59 0.53 | 0.00 -0.02 0.01 | 0.00 0.00 | -1.45 -1.43", "O5 | -0.65 -0.87 2.22 | 0.03 -0.02 0.04 | 0.01 0.00 | -1.46 -1.45", "O6 | 1.35 0.62 1.64 | 0.07 0.03 0.09 | 0.02 0.00 | -1.44 -1.43", "Ga1 | -0.52 -0.83 -2.19 | -0.03 0.05 0.04 | 0.04 0.00 | 1.83 1.76", "Ga2 | -0.49 -2.60 1.10 | 0.01 0.04 0.00 | 0.01 0.00 | 2.00 2.00", "Ga3 | -0.64 2.08 -2.21 | 0.01 0.01 0.01 | 0.03 0.00 | 1.98 1.98", "Ga4 | 1.30 2.15 3.04 | 0.01 -0.02 0.01 | 0.00 0.00 | 2.05 2.05"]}, "curves_in_HSE06": {"columns": "x | Q in u½Å | the cell's energy in eV above its own minimum, of Al_Ga–C_O(+3) | of Al_Ga–C_O(+2). Brackets mark a point that the curve leaves out, as one charge's electrons are changing their state there or before it, and a dash one that wasn't obtained.", "points": ["-1.60 | -4.33 | 2.603 | –", "-1.17 | -3.17 | 1.401 | (3.046)", "-0.75 | -2.04 | 0.589 | (2.326)", "-0.35 | -0.94 | 0.129 | (1.709)", "0.00 | 0.00 | 0.000 | 1.143", "0.25 | 0.68 | 0.072 | 0.721", "0.50 | 1.36 | 0.297 | 0.353", "0.75 | 2.03 | 0.689 | 0.097", "1.00 | 2.71 | 1.266 | 0.000", "1.31 | 3.55 | 2.259 | 0.177", "1.56 | 4.22 | 3.318 | 0.631", "1.80 | 4.89 | (4.602) | 1.435", "2.04 | 5.53 | – | 2.641"]}, "host_crystal": {"primitive_cell_Å": ["0.0000 3.0398 0.0000", "-1.3888 0.0000 5.6410", "6.1283 -1.5199 0.0022"], "supercell_matrix": [[-2, -2, -1], [-4, 1, 0], [1, -1, -2]], "nearest_image_Å": 12.6, "means_over_directions_in_r²SCAN": {"optical_permittivity": 3.78, "static_permittivity": 11.0, "mean_longitudinal_optical_phonon_meV": 80}, "masses_of_one_band_and_valley_in_HSE06": {"electron": {"density_of_states": 0.27, "harmonic_mean": 0.27}, "hole": {"density_of_states": 3.7, "harmonic_mean": 3.6}}}, "notes_on_the_results": {"notes_with_values_in_HSE06_unless_they_name_another_method": ["In Al_Ga–C_O(+3), C has left its site.", "This Al_Ga–C_O(+2) lies 0.39 eV above the lowest that was found at that charge, which lies on site 1 of Ga's 2 kinds (4 O at a mean 1.84 Å in the crystal) and site 1 of O's 3 kinds (3 Ga at a mean 1.91 Å in the crystal) and is no longer the defect as it's named. The level between the two charges' lowest states, which needs a change of site, is at 2.33 eV from the valence band's edge.", "In Al_Ga–C_O(+2), C has left its site.", "At the other charge's structure Al_Ga–C_O(+2) has a lower electronic state than the one whose values are given: by 0.06 eV in r²SCAN (net spin 0 μB).", "In the search for starts this pair at +3 and +2 lay above its separated parts at every Fermi level, so there it isn't bound, and would last only while they can't move."]}, "run_times": ["HSE06 relaxation and search for lower electronic states in our DFT code, 4 runs (170 atoms): 24 to 53 s each on one H100.", "HSE06 in our DFT code: both charges' relaxations, the points of both curves, and the searches for lower electronic states (170 atoms): 216 s on one H100.", "HSE06 relaxation of the perfect supercell, and band edges in the primitive cell, in our DFT code (170 atoms): 19 s on one H200.", "HSE06 electron–phonon couplings with the band edges in our DFT code (170 atoms): 186 s on one H100.", "DD-r²SCAN in our DFT code: both charges' relaxations, the points of both curves, and the searches for lower electronic states (170 atoms): 296 s on one H100.", "DD-r²SCAN relaxation of the perfect supercell, and band edges in the primitive cell, in our DFT code (170 atoms): 17 s on one H200.", "HISS in our DFT code: both charges' relaxations, the points of both curves, and the searches for lower electronic states (170 atoms): 319 s on one H100.", "HISS relaxation of the perfect supercell, and band edges in the primitive cell, in our DFT code (170 atoms): 51 s on one H200.", "r²SCAN in our DFT code: both charges' relaxations, the points of both curves, and the searches for lower electronic states (170 atoms): 969 s on 32 vCPUs (AMD EPYC 9755).", "r²SCAN relaxation of the perfect supercell, and band edges in the primitive cell, in our DFT code (170 atoms): 20 s on 32 vCPUs (AMD EPYC)."]}